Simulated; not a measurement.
{"formula": "TiCoPdZn", "space_group": "P4mm", "property": "optical response and colour of a metal", "method": {"name": "r²SCAN", "program": "dft", "known_error": "In our tests on 21 metals, its reflectance near 633 nm missed the measured one by 4 percentage points in the median, but by 19 to 28 in copper, TiN and AuAl₂, and in an earlier test by 38 in VN."}, "notes": ["The spectrum is that of independent particles, without local fields or spin–orbit coupling. The free electrons' damping isn't calculated, but taken as 0.1 eV. The transitions between bands are smeared by 0.1 eV, and their lifetimes, which would smooth peaks and dips, are left out.", "A reflectance is a flat surface's at normal incidence, and the colour is that of its mirror reflection in daylight. They and ε are means over polarisations. The film is free-standing and has that mean ε, and the sunlight is AM1.5G. The sphere is far smaller than the wavelength, and a value for a range is a mean over photon energy. The dip is the lowest clear local minimum from 390 to 750 nm, and its place is only rough.", "These are the figures of the magnetic order that is given, and can change much with that order. The plasma energy and colour can be far off if the moments are false.", "The lowest plasmon is taken as the first energy at which ε₁ rises through zero with an ε₂ under 2, or under 5 if that zero is sharp. The strongest peak of energy loss can lie far higher. Over 8 eV ε₁ often grazes zero, so the plasmon can be many eV wide, and another zero could have counted. Its energy hasn't been tested against measurement.", "The remaining notes are on the crystal's structure and ground state.", "r²SCAN puts the magnetic metals Cr, Fe and Co too low in energy beside many of their compounds, so one that has been made can seem unstable, most of all where that element is among its competing phases.", "r²SCAN can give a metal moments that are too large, or that the real one lacks, and can choose the wrong order."], "structure": {"cell": {"a": 3.047, "c": 5.897}, "sites": [["Ti", "1a", 0, 0, 0], ["Co", "1b", 0.5, 0.5, 0.2288], ["Pd", "1b", 0.5, 0.5, 0.7284], ["Zn", "1a", 0, 0, 0.4656]], "relaxed_in": "r²SCAN", "starting_structure": "a calculated one from the Alexandria database"}, "values": {"unscreened_plasma_energy_of_free_electrons_eV": 4.36, "least_unscreened_plasma_energy_over_polarisations_eV": 3.54, "polarisation_of_plasmon_and_onset": "across c", "lowest_plasmon_eV": 12.94, "interband_onset_eV": null, "reflectance_percent": {"450 nm": 50, "550 nm": 51, "633 nm": 55, "650 nm": 54}, "permittivity_at_633_nm": {"ε1": 6.5, "ε2": 25}, "dip_in_reflectance": {"wavelength_nm": 510, "reflectance_percent": 47}, "interband_ε2": {"0.5 eV": 44, "0.75 eV": 22, "1 eV": 22, "1.25 eV": 17, "1.5 eV": 21, "2 eV": 25, "3 eV": 19, "5 eV": 11}, "colour_CIELAB": {"L*": 77, "a*": 4, "b*": 2, "C*": 4}, "sunlight_absorbed_by_an_opaque_piece_percent": 46, "daylight_through_a_10_nm_film_percent": 22, "width_of_hyperbolic_range_eV": 0.0, "absorption_of_a_small_sphere_in_water_um2_per_um3": {"400 to 700 nm": 12, "700 to 1350 nm": 5.7}, "mean_interband_ε2_from_800_to_2500_nm": 22}, "ground_state": {"method": "r²SCAN", "program": "dft", "energy_above_hull_meV_per_atom": 65, "magnetic_order": "ferromagnetic"}, "notes_on_the_results": {"notes": ["The free electrons' plasma energy is 4.36 eV (4.7 across c and 3.5 along c). The plasmon is given for light polarised across c, where the crystal conducts best. That polarisation's ε₁ first rises through zero at 1.16 eV, but with an ε₂ of 14 that is too damped to count as a plasmon. The lowest zero that is sharp, or has little loss, is the plasmon at 12.94 eV.", "Up to 8 eV, the mean ε₂ of the transitions between bands has a local peak of 25 at 2.0 eV. For light polarised across c, the ε₂ of the transitions between bands is already over 1 at 0.3 eV, the lowest energy that is looked at, so no onset is given. A clear window, in which it stays under 1 just above the plasmon, is looked for only where the plasmon lies under 5 eV.", "At 633 nm, depending on the polarisation, it reflects 53% across c and 57% along c, a contrast of 3 points by the unrounded values.", "Between 0.5 and 5 eV, a small sphere of it in water absorbs with its most prominent peak at 1.16 eV, where its cross-section for each volume is 6.9 μm² per μm³ and ε is 0.13 + 14i for the polarisation that absorbs most. By 5 eV that cross-section has risen further, to 48. The sphere's plasmon needs ε₁ near −3.5 and a small ε₂.", "From 0.68 eV to 1.15 eV, ε₁ is negative for one polarisation and positive for another, and that is the widest of several such stretches. But to count as hyperbolic it has to be larger in size than ε₂ in both, and no such range is 0.05 eV wide. Within that stretch it comes nearest at 0.80 eV, where ε is −19 + 23i across c and 15 + 34i along c."]}, "run_times": {"this_property": ["r²SCAN single point with independent-particle optics (4 atoms, 3,872 k-points, 968-point k-mesh for the optics, 65 bands, k·p interpolation between the k-points, spin-polarised): 3.6 min on 4 vCPUs (Intel Xeon)."]}}